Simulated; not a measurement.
{"formula": "TlMnVS3", "space_group": "Cmcm", "property": "magnetocrystalline anisotropy and orbital moments", "method": {"name": "r²SCAN with spin–orbit coupling, in the projected form, by second variation, without the spins' canting", "program": "dft", "known_error": "Our tests hardly cover such a crystal, and so don't give its error. r²SCAN has no unique form for spins that can tilt. On 60 random magnets with small cells, in the DFT code but with older PAW data and coarser k-meshes, the spin–orbit part in its multicollinear form, which we trust less, differed from the projected form's by a median of 21%, and had the other sign for 6."}, "notes": ["These values belong to the calculated collinear order, which may well not be the real one, and another order would have others.", "With so heavy an element, second variation can be a third off a self-consistent result.", "The anisotropy is for 0 K, and includes the dipolar energy. We haven't tested the orbital moments against measurements.", "The remaining notes are on the crystal's structure and ground state.", "r²SCAN can choose the wrong magnetic order, or give one to a crystal that really has none."], "caution": "Some of these results are doubtful; see the notes after them.", "values": {"anisotropy_constant_MJ_per_m3": 0.064, "anisotropy_energy_meV_per_magnetic_atom": 0.025, "easy_axis": "[−0.24 1 0.02]", "hard_axis": "[1 0.01 0.67]", "direction_is_clear_of_the_known_error": false, "orbital_moments_μB": {"spins along [−0.24 1 0.02]": {"Mn": 0.009, "V": -0.024}, "spins along [1 0.02 −0.22]": {"Mn": 0.009, "V": -0.028}}}, "structure": {"cell": {"a": 3.677, "b": 14.389, "c": 9.567}, "sites": [["Tl", "4c", 0, 0.2547, 0.25], ["Mn", "4c", 0, 0.538, 0.25], ["V", "4a", 0, 0, 0], ["S", "4c", 0, 0.9402, 0.25], ["S", "8f", 0, 0.3849, 0.542]], "relaxed_in": "r²SCAN", "starting_structure": "a calculated one from the Alexandria database"}, "ground_state": {"method": "r²SCAN", "program": "dft", "energy_above_hull_meV_per_atom": 69, "magnetic_order": "antiferromagnetic"}, "notes_on_the_results": {"notes": ["In the calculated order, spins are opposed in half of the Mn–V pairs at 3.07 Å and in all of the Mn–Mn pairs at 3.68 Å. The real crystal's pattern can be another.", "These values may be far off, even in sign, since it is an insulator whose V has 2 of one spin's d orbitals, and none of the other's, over 80% full.", "Spin–orbit coupling is added to the collinear state by second variation. In r²SCAN the spin moments within atomic spheres are Mn ±3.66, V ±1.75 μB. The magnetic atoms are taken to be those of Mn and V. Without spin–orbit coupling, and on a rough k-mesh, the gap is about 0.4 eV.", "The easiest direction comes out as [−0.24 1 0.02]. Spins along [1 0.02 −0.22] cost 0.0254 meV per magnetic atom more, and along [1 0.01 0.67], the hardest, 0.0887. The barrier between the first two is K = 0.064 MJ/m³. K is less than semilocal functionals usually miss by in an insulator, so which direction is easier isn't settled. The order has less symmetry than the crystal, and this is for the domain whose spins are reversed by the shortest step along [1 −1 0] and kept by that along [110].", "In meV per magnetic atom, the energy along [1 0.02 −0.22] less that along [−0.24 1 0.02] is made of +0.0349 from spin–orbit coupling in second variation and −0.0095 from the dipolar fields between the atoms (without a sample's shape). Half the change in each element's spin–orbit energy is Tl −0.0027, Mn +0.0128, V +0.0010, S +0.0241. That splits what two elements cause together equally between them, and would add up to the first part if second order were exact.", "Orbital moments are means over a site's atoms, projected on orthogonalised (Löwdin) atomic orbitals, in second variation, and positive where parallel to the atom's spin.", "The dipolar part is summed over the spin density of the run without spin–orbit coupling. It leaves out each atom's field on itself, taking an atom to be all the points that lie nearest to it. With touching spheres as the atoms, it would be −0.0079 meV per magnetic atom, in place of −0.0095.", "In its projected form, r²SCAN sees the spin density only along the direction that is being tested, so a tilt of the spins away from that direction has no exchange field. Symmetry lets the spins cant when they lie along some of these directions. The projected form leaves out the energy of that canting, which can exceed the whole anisotropy, and reverse its sign. Second variation in the multicollinear form, which includes canting but can also give an ion a false anisotropy, above all one of spin ½, would make the whole energy along [1 0.02 −0.22] less that along [−0.24 1 0.02] +0.0330 meV per magnetic atom, in place of +0.0254.", "The finest k-mesh has 256 points, with a smearing of 0.05 eV. The directions are compared by their free energies at that smearing. The PAW data and the cutoff, of 528 eV, are the defaults of the DFT code.", "The remaining notes are on the crystal's structure and ground state.", "In its magnetic order, a distortion strains the crystal by up to 0.8% and shifts atoms by up to 0.04 Å, which is averaged out in the structure that is given.", "Without a U, the gap in r²SCAN of a compound with moments on an open d shell can be several times too narrow."]}, "run_times": {"this_property": ["r²SCAN single point (24 atoms, 32 k-points, spin-polarised): 33 s on 8 vCPUs (Intel Xeon).", "NumPy and SciPy, dipolar sum over the spin density: 14 s on 8 vCPUs (Intel Xeon).", "r²SCAN single point with force-theorem magnetic anisotropy, continued from the converged state, 3 runs (24 atoms, 32 k-points, spin-polarised): from 2.1 min to 8.3 min (256-point k-mesh for the non-self-consistent bands) on 8 vCPUs (Intel Xeon), summing to 18 min.", "Together these used 2.5 vCPU-hours."]}}